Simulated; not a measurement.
{"formula": "LaRh2Al10", "space_group": "Cmcm", "property": "electric field gradients and quadrupole couplings", "method": {"name": "r²SCAN", "program": "dft", "known_error": "In our tests on 74 crystals, 83 quadrupole couplings of various elements lay typically 10% from the measured ones, and within 25% four times in five, though small ones can be far off."}, "notes": ["The gradients are for atoms at rest. Vzz is the tensor's principal value of largest size. A coupling is the size of eQVzz/h, for the isotope's tabulated quadrupole moment Q (Stone, IAEA, INDC(NDS)-0833, 2021). A site's number counts its element's sites in the structure's order."], "caution": "Some of these results are doubtful; see the notes after them.", "structure": {"cell": {"a": 9.057, "b": 10.328, "c": 9.167}, "sites": [["La", "4c", 0, 0.1234, 0.25], ["Rh", "8d", 0.25, 0.25, 0], ["Al", "8e", 0.2255, 0, 0], ["Al", "8f", 0, 0.1602, 0.6028], ["Al", "8f", 0, 0.3801, 0.053], ["Al", "8g", 0.146, 0.6272, 0.25], ["Al", "8g", 0.2307, 0.3681, 0.25]], "relaxed_in": "r²SCAN", "starting_structure": "a guess, made by putting other elements into another crystal's structure, and relaxing or resizing it with learned potentials"}, "values": {"sites": {"La": {"Vzz_1e21_V_per_m2": 1.09, "asymmetry": 0.72, "isotope": "139La", "quadrupole_coupling_size_MHz": 5.43, "highest_NQR_line_MHz": 1.1}, "Rh": {"Vzz_1e21_V_per_m2": 2.02, "asymmetry": 0.95}, "Al1": {"Vzz_1e21_V_per_m2": -2.54, "asymmetry": 0.21, "Vzz_axis": "along b (towards a neighbouring Rh)", "isotope": "27Al", "quadrupole_coupling_size_MHz": 9.01, "highest_NQR_line_MHz": 2.68}, "Al2": {"Vzz_1e21_V_per_m2": 1.89, "asymmetry": 0.43, "Vzz_axis": "at 85° to its shortest bond (to Rh)", "isotope": "27Al", "quadrupole_coupling_size_MHz": 6.7, "highest_NQR_line_MHz": 1.94}, "Al3": {"Vzz_1e21_V_per_m2": 2.47, "asymmetry": 0.14, "Vzz_axis": "at 83° to its shortest bond (to Al)", "isotope": "27Al", "quadrupole_coupling_size_MHz": 8.77, "highest_NQR_line_MHz": 2.62}, "Al4": {"Vzz_1e21_V_per_m2": -1.17, "asymmetry": 0.33, "Vzz_axis": "along a (towards a neighbouring Al)", "isotope": "27Al", "quadrupole_coupling_size_MHz": 4.16, "highest_NQR_line_MHz": 1.22}, "Al5": {"Vzz_1e21_V_per_m2": 2.02, "asymmetry": 0.32, "Vzz_axis": "along a", "isotope": "27Al", "quadrupole_coupling_size_MHz": 7.14, "highest_NQR_line_MHz": 2.1}}}, "ground_state": {"method": "r²SCAN", "program": "dft", "energy_above_hull_meV_per_atom": 0, "magnetic_order": "none"}, "notes_on_the_results": {"notes": ["By Löwdin's projections, Al1's p orbital along the axis of Vzz holds 0.79 electrons, and the two across it 0.67 each on average; Al3's p orbital along the axis of Vzz holds 0.63 electrons, and the two across it 0.75 each on average; Al5's p orbital along the axis of Vzz holds 0.67 electrons, and the two across it 0.77 each on average. These counts move charge from anions to cations, so they compare only between sites with like neighbours, and to about 0.03 electron. In our tests an imbalance of under 0.2 electron followed the gradient poorly.", "At La and Rh, a coarser mesh of k-points may change the gradient by up to a quarter, or by 0.04 × 10²¹ V/m² where it is small.", "Where the asymmetry is near 1, Vzz's sign and axis say little."]}, "run_times": {"this_property": ["r²SCAN single point with electric field gradients, 2 runs (26 atoms): 10 s (128 k-points) and 14 s (256 k-points) on 16 vCPUs (AMD EPYC).", "r²SCAN single point (26 atoms, 240 k-points): 19 s on 16 vCPUs (AMD EPYC).", "Together these used 11 vCPU-minutes."]}}